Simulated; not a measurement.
{"material": "amorphous Si₀.₈Ti₀.₂O₂ on monolayer MoSe₂", "family": "amorphous insulators on monolayer channels", "design": {"channel": "MoSe2", "host": "Si", "guest": "Ti", "share": 0.2, "nitrogen": 0}, "what": "one periodic stack of amorphous Si₀.₈Ti₀.₂O₂ and monolayer MoSe₂, with two interfaces", "formula": "Mo12Ti9H8O94Se24Si36", "method": "A stack is periodic, with one perfect trigonal prismatic sheet of 12 formula units between the two faces of a film of the insulator. The film was melted and quenched alone by the learned potential PET-MAD, with every mass set to 25 u, and four hydrogens on each face, which extra anions balance (two H₂O in an oxide). Restraints kept it within 21 Å, the anions apart, and each hydrogen on an anion near its face. That potential, with D3's dispersion, laid the sheet on the film and set the stack's height. Then r²SCAN+rVV10 relaxed its atoms for up to about eight steps at Γ, and r²SCAN at one other k-point lined up the sheet and the film's middle by the potentials at their atoms. The insulator's edges are medians over 6 cells of the glass alone, which PET-MAD quenched and r²SCAN relaxed. They are from PBE0 with 1/ε∞ of exact exchange, in one snapshot of PET-MAD's zero-point and 300 K vibrations. The sheet is cut from the 2H crystal, as r²SCAN+rVV10 relaxes that. Its edges are the free sheet's in HSE06, each moved as spin–orbit coupling moves r²SCAN's. The code is our DFT code, but for the crystal, the spin–orbit shifts and the glass's ε∞, which are VASP's. VASP is version 6.6.1, in our patched build r9 for the channel, and its unpatched build for the permittivity. Stacks and cells of the glass are tested by their structures, with limits of our own, and those that fail are left out of the means. A stack fails if its film flew apart in the melt, if its film is polarised, if it holds a molecule of N₂, or if it partly crystallised. A cell of the glass fails for either of the last two reasons, and also counts as partly crystallised if neighbouring cations' bond-order vectors q₆ overlap by over 0.5 on average. One with a bond between two anions is also run in r²SCAN on 2×2×2 k-points, and fails unless it has a gap of at least 0.5 eV there. Any that fail several tests are counted under only one. The method's own check against measurements was made without these tests. A film counts as polarised if its ions' formal charges, such as −2 for O, add up to a dipole of over 15 e Å, or if its potential varies by over 1 eV with depth. That potential is r²SCAN's at the atoms, less the bulk glass's, averaged over each of six layers 3 Å deep, and without the part that the two surfaces share in the median of this design's films.", "check_against_measurements": {"summary": "This method failed its check, against 20 barriers for holes by photoemission on MoS₂ and WS₂ of one or more layers. A change of insulator was 1.31 eV off (root mean square), where 0.5 was allowed and predicting no change gives 1.28. The values were 1.0 eV off, and the worst, one each of TiO₂ and ZnO, 2.5 eV. Three changes of channel on silica were 0.95 eV off, against 0.57. Six conduction edges by internal photoemission were from 0.4 eV too low to 1.4 eV too high. These figures are from before hydrogen was tethered to the anions in the melt. The channel's gap, which the barrier for electrons subtracts, is unchecked, as are the density, the permittivity and the bonds.", "properties": {}}, "caveats": ["A stack has a gap if r²SCAN gives it over 0.3 eV at its one k-point. The others are averaged in, and the mean is unsound if they are the majority.", "By our own rule, a cell is partly crystallised if its cations' strongest Bragg peak is over half a perfect crystal's. Glassy ones have 0.15 to 0.4 of it, and some lie between.", "The hybrid's gaps of these glasses can miss those of real films by about 2 eV either way. Silica's is 9.9 eV against a measured 8.9 (Afanas'ev and Stesmans, 2000).", "The quick quench leaves defects in some films, such as molecules of water, or silicon with under four anions."], "caution": "Some of these results are doubtful; see the notes after them.", "this_stack": {"electron_barrier_ev": 1.927, "hole_barrier_ev": 4.032, "r2scan_gap_at_one_k_point_ev": 1.762}, "mean_of_all_stacks": {"electron_barrier_ev": 1.491, "hole_barrier_ev": 4.467, "percent_with_a_gap": 100.0}, "stacks_in_the_mean": "12 of 16", "partly_crystallised": false, "strongest_bragg_peak_of_the_cations": 0.192, "closest_pair_across_without_hydrogen": {"atoms": "Se–O", "angstrom": 2.97}, "hydrogens_on_no_anion": 0, "oxygens_with_two_or_more_hydrogens": 1, "silicons_with_under_four_anions": 0, "quench_ps": 14.1, "structure_from_learned_potential": {"lattice_angstrom": [[11.46, 0.0, 0.0], [-5.73, 9.924, 0.0], [0.0, 0.0, 28.761]], "sites_fractional": [["Mo", 0.1969, 0.6754, 0.0738], ["Se", 0.8631, 0.3414, 0.0163], ["Se", 0.8648, 0.342, 0.1318], ["Mo", 0.3647, 0.0078, 0.0732], ["Se", 0.0297, 0.6743, 0.0163], ["Se", 0.0301, 0.6752, 0.1313], ["Mo", 0.1968, 0.1741, 0.0735], ["Se", 0.8632, 0.8408, 0.016], ["Se", 0.864, 0.8419, 0.131], ["Mo", 0.3645, 0.5085, 0.0741], ["Se", 0.0303, 0.1747, 0.0158], ["Se", 0.0302, 0.1759, 0.1301], ["Mo", 0.5299, 0.8407, 0.0739], ["Se", 0.1979, 0.5088, 0.0171], ["Se", 0.1963, 0.5078, 0.1313], ["Mo", 0.5314, 0.3415, 0.0742], ["Se", 0.197, 0.0078, 0.0158], ["Se", 0.1984, 0.0079, 0.1302], ["Mo", 0.6968, 0.6745, 0.0738], ["Se", 0.3648, 0.3416, 0.0169], ["Se", 0.3626, 0.3402, 0.1313], ["Mo", 0.8636, 0.0078, 0.0735], ["Se", 0.5303, 0.6745, 0.0164], ["Se", 0.5305, 0.6747, 0.1314], ["Mo", 0.6979, 0.175, 0.0744], ["Se", 0.3639, 0.8408, 0.016], ["Se", 0.3631, 0.8417, 0.1313], ["Mo", 0.8637, 0.5079, 0.0741], ["Se", 0.533, 0.176, 0.0167], ["Se", 0.53, 0.1742, 0.1316], ["Mo", 0.0303, 0.8412, 0.0736], ["Se", 0.6973, 0.5078, 0.0165], ["Se", 0.6973, 0.5085, 0.1316], ["Mo", 0.0298, 0.3417, 0.0735], ["Se", 0.6964, 0.0079, 0.0164], ["Se", 0.6976, 0.0075, 0.1314], ["Si", 0.5957, 0.6662, 0.3379], ["Si", 0.9131, 0.2203, 0.7278], ["O", 0.9965, 0.3526, 0.4219], ["O", 0.1604, 0.3735, 0.5082], ["O", 0.1658, 0.9287, 0.3643], ["O", 0.4041, 0.4584, 0.5369], ["O", 0.3571, 0.6135, 0.5962], ["O", 0.7007, 0.5862, 0.6686], ["O", 0.5901, 0.6365, 0.3933], ["O", 0.357, 0.7506, 0.3995], ["Si", 0.8519, 0.6812, 0.29], ["O", 0.5822, 0.3716, 0.7745], ["O", 0.7163, 0.3625, 0.3327], ["O", 0.886, 0.2673, 0.863], ["O", 0.6483, 0.1983, 0.512], ["O", 0.6238, 0.1314, 0.6231], ["O", 0.2003, 0.33, 0.2962], ["O", 0.7966, 0.4999, 0.827], ["O", 0.6553, 0.5957, 0.4788], ["Ti", 0.8077, 0.5729, 0.624], ["O", 0.887, 0.3139, 0.5423], ["O", 0.8482, 0.0569, 0.7356], ["O", 0.5828, 0.7118, 0.5585], ["Si", 0.6952, 0.357, 0.3881], ["Si", 0.4613, 0.5689, 0.577], ["O", 0.9941, 0.7525, 0.817], ["O", 0.3137, 0.3028, 0.9024], ["O", 0.973, 0.5736, 0.754], ["O", 0.0737, 0.1277, 0.4056], ["O", 0.1562, 0.9142, 0.2732], ["O", 0.2312, 0.7594, 0.3236], ["O", 0.8377, 0.461, 0.4127], ["Si", 0.4002, 0.239, 0.8773], ["O", 0.9319, 0.4056, 0.2817], ["O", 0.3443, 0.1652, 0.4141], ["Si", 0.2649, 0.1346, 0.7802], ["O", 0.8639, 0.8819, 0.7984], ["O", 0.1402, 0.3792, 0.8165], ["Si", 0.2025, 0.5603, 0.6079], ["O", 0.4974, 0.9418, 0.4582], ["O", 0.7202, 0.0341, 0.8188], ["Si", 0.1512, 0.6505, 0.5118], ["O", 0.0406, 0.5558, 0.8419], ["O", 0.3768, 0.1473, 0.743], ["O", 0.0452, 0.0596, 0.2998], ["O", 0.9686, 0.0542, 0.4893], ["O", 0.4991, 0.9085, 0.564], ["O", 0.1248, 0.9316, 0.4605], ["O", 0.9752, 0.2075, 0.2457], ["Si", 0.7771, 0.1945, 0.8203], ["Si", 0.8115, 0.9743, 0.4779], ["O", 0.0778, 0.3136, 0.7293], ["O", 0.9421, 0.7833, 0.7298], ["O", 0.6516, 0.2071, 0.4095], ["O", 0.0594, 0.9472, 0.5471], ["O", 0.5782, 0.7706, 0.7664], ["O", 0.5495, 0.3604, 0.8642], ["O", 0.4915, 0.4917, 0.6172], ["Si", 0.5409, 0.5218, 0.6703], ["Ti", 0.6391, 0.109, 0.4595], ["O", 0.0658, 0.0381, 0.2114], ["Si", 0.6167, 0.8651, 0.5651], ["Si", 0.9876, 0.4901, 0.4254], ["Ti", 0.9988, 0.6809, 0.6992], ["O", 0.7686, 0.8424, 0.4468], ["Ti", 0.9587, 0.1896, 0.4005], ["O", 0.1448, 0.7819, 0.5264], ["O", 0.032, 0.5518, 0.4772], ["O", 0.1247, 0.9963, 0.7774], ["O", 0.4034, 0.1433, 0.9184], ["O", 0.4988, 0.6262, 0.6907], ["O", 0.1806, 0.4337, 0.9088], ["O", 0.7595, 0.6174, 0.5671], ["Si", 0.291, 0.3526, 0.5027], ["Ti", 0.1701, 0.0363, 0.4099], ["O", 0.2274, 0.1927, 0.5152], ["O", 0.7394, 0.3774, 0.5935], ["Si", 0.2026, 0.3738, 0.7657], ["Si", 0.2349, 0.6611, 0.364], ["O", 0.4637, 0.5536, 0.3094], ["Si", 0.7709, 0.5978, 0.5126], ["O", 0.466, 0.3803, 0.6984], ["Si", 0.4138, 0.3276, 0.4095], ["Si", 0.2946, 0.7811, 0.6817], ["Ti", 0.7438, 0.9255, 0.777], ["O", 0.6531, 0.9149, 0.6196], ["O", 0.6855, 0.2831, 0.2438], ["O", 0.1807, 0.8062, 0.7041], ["O", 0.6099, 0.8143, 0.3338], ["O", 0.9647, 0.715, 0.6383], ["O", 0.7266, 0.6648, 0.3196], ["O", 0.5127, 0.72, 0.463], ["Ti", 0.0442, 0.3256, 0.5585], ["O", 0.2485, 0.2641, 0.7714], ["Si", 0.7568, 0.3359, 0.5407], ["Si", 0.9498, 0.5958, 0.8072], ["O", 0.8035, 0.5398, 0.2636], ["Si", 0.9835, 0.855, 0.7801], ["O", 0.768, 0.4549, 0.5071], ["O", 0.371, 0.3834, 0.4542], ["O", 0.8586, 0.2667, 0.7731], ["Si", 0.3133, 0.4448, 0.3288], ["O", 0.3234, 0.1494, 0.8328], ["O", 0.7248, 0.9512, 0.5243], ["Si", 0.0432, 0.9577, 0.26], ["O", 0.1284, 0.5666, 0.5597], ["O", 0.3313, 0.5228, 0.7591], ["Si", 0.5436, 0.9725, 0.6179], ["O", 0.4117, 0.9008, 0.6513], ["O", 0.2518, 0.5371, 0.347], ["O", 0.9574, 0.2034, 0.3398], ["O", 0.9098, 0.725, 0.4937], ["Si", 0.0435, 0.2028, 0.2923], ["O", 0.7926, 0.0818, 0.4435], ["O", 0.9018, 0.8123, 0.2564], ["Si", 0.5103, 0.288, 0.7275], ["O", 0.0927, 0.6021, 0.3904], ["Ti", 0.051, 0.4125, 0.858], ["Si", 0.4142, 0.7787, 0.4517], ["O", 0.2951, 0.6999, 0.4886], ["O", 0.5742, 0.3851, 0.4022], ["O", 0.6588, 0.2304, 0.8279], ["O", 0.856, 0.2407, 0.6798], ["Si", 0.136, 0.8274, 0.3209], ["O", 0.3679, 0.7455, 0.7226], ["O", 0.3451, 0.3629, 0.3674], ["O", 0.1972, 0.6464, 0.6504], ["Si", 0.7875, 0.3964, 0.281], ["Si", 0.4458, 0.6664, 0.7363], ["O", 0.978, 0.7112, 0.3234], ["Si", 0.0738, 0.0895, 0.5326], ["O", 0.1176, 0.3992, 0.6152], ["O", 0.6143, 0.2607, 0.6993], ["Si", 0.6505, 0.3683, 0.8226], ["O", 0.8596, 0.4797, 0.6679], ["Si", 0.6314, 0.6943, 0.4453], ["Si", 0.0572, 0.8452, 0.5073], ["O", 0.0267, 0.161, 0.5705], ["Ti", 0.742, 0.2929, 0.656], ["H", 0.6031, 0.8459, 0.3036], ["H", 0.0346, 0.1047, 0.2159], ["H", 0.946, 0.3379, 0.2647], ["H", 0.7074, 0.2137, 0.2379], ["H", 0.442, 0.0879, 0.9112], ["H", 0.3091, 0.2859, 0.9356], ["H", 0.2368, 0.3898, 0.9031], ["H", 0.1865, 0.4594, 0.9417]]}, "structure_after_r2scan": {"lattice_angstrom": [[11.46, 0.0, 0.0], [-5.73, 9.924, 0.0], [0.0, 0.0, 28.761]], "sites_fractional": [["Mo", 0.2424, 0.7011, 0.0744], ["Se", 0.9088, 0.3666, 0.0165], ["Se", 0.9093, 0.3665, 0.1325], ["Mo", 0.4093, 0.0335, 0.0739], ["Se", 0.0755, 0.7001, 0.0166], ["Se", 0.0757, 0.7004, 0.1324], ["Mo", 0.242, 0.1991, 0.0743], ["Se", 0.9089, 0.8662, 0.0163], ["Se", 0.9072, 0.8646, 0.1315], ["Mo", 0.4097, 0.5339, 0.0745], ["Se", 0.0756, 0.1997, 0.0163], ["Se", 0.0758, 0.2011, 0.1314], ["Mo", 0.5758, 0.8665, 0.0743], ["Se", 0.2424, 0.5341, 0.0172], ["Se", 0.2422, 0.5336, 0.1321], ["Mo", 0.5772, 0.3665, 0.0744], ["Se", 0.2417, 0.0328, 0.0163], ["Se", 0.2433, 0.0332, 0.132], ["Mo", 0.7418, 0.6988, 0.0738], ["Se", 0.41, 0.3667, 0.0176], ["Se", 0.4095, 0.3663, 0.1321], ["Mo", 0.909, 0.0329, 0.0742], ["Se", 0.5756, 0.7, 0.0163], ["Se", 0.5763, 0.6999, 0.1321], ["Mo", 0.743, 0.1998, 0.0745], ["Se", 0.4094, 0.8669, 0.0164], ["Se", 0.4093, 0.8674, 0.1321], ["Mo", 0.9092, 0.5332, 0.0745], ["Se", 0.5774, 0.2, 0.0167], ["Se", 0.5755, 0.1993, 0.1321], ["Mo", 0.0757, 0.8667, 0.0743], ["Se", 0.7431, 0.5326, 0.0163], ["Se", 0.7427, 0.5332, 0.1323], ["Mo", 0.0751, 0.3665, 0.0742], ["Se", 0.7424, 0.0331, 0.0166], ["Se", 0.7428, 0.0329, 0.1323], ["Si", 0.5807, 0.6509, 0.3371], ["Si", 0.8898, 0.2112, 0.7283], ["O", 0.9842, 0.3403, 0.4238], ["O", 0.1476, 0.3645, 0.5094], ["O", 0.1561, 0.9143, 0.3652], ["O", 0.384, 0.4326, 0.542], ["O", 0.3434, 0.5961, 0.5999], ["O", 0.6948, 0.5659, 0.6726], ["O", 0.5734, 0.6226, 0.3927], ["O", 0.345, 0.7337, 0.3975], ["Si", 0.8386, 0.669, 0.2894], ["O", 0.5967, 0.3708, 0.7697], ["O", 0.7033, 0.361, 0.3322], ["O", 0.8827, 0.2741, 0.8619], ["O", 0.6348, 0.1846, 0.5083], ["O", 0.6095, 0.1132, 0.6128], ["O", 0.1876, 0.3117, 0.2969], ["O", 0.7996, 0.5032, 0.8255], ["O", 0.6401, 0.5866, 0.4798], ["Ti", 0.7932, 0.5509, 0.6249], ["O", 0.87, 0.3089, 0.5436], ["O", 0.8366, 0.0512, 0.7407], ["O", 0.5641, 0.689, 0.5565], ["Si", 0.6816, 0.3481, 0.3875], ["Si", 0.4461, 0.5511, 0.5792], ["O", 0.9918, 0.7568, 0.8169], ["O", 0.3373, 0.3513, 0.9073], ["O", 0.9653, 0.5872, 0.7499], ["O", 0.0666, 0.1181, 0.4047], ["O", 0.1429, 0.901, 0.2745], ["O", 0.214, 0.7418, 0.323], ["O", 0.8241, 0.4468, 0.4131], ["Si", 0.406, 0.2751, 0.8789], ["O", 0.9174, 0.3924, 0.2829], ["O", 0.3333, 0.1552, 0.4161], ["Si", 0.2555, 0.1497, 0.7841], ["O", 0.851, 0.8794, 0.8047], ["O", 0.1316, 0.3726, 0.816], ["Si", 0.1884, 0.55, 0.6089], ["O", 0.4819, 0.9299, 0.4549], ["O", 0.7089, 0.0345, 0.8225], ["Si", 0.1377, 0.6413, 0.5116], ["O", 0.0447, 0.5604, 0.836], ["O", 0.3702, 0.1479, 0.7516], ["O", 0.028, 0.044, 0.3007], ["O", 0.9542, 0.0449, 0.4864], ["O", 0.4826, 0.8854, 0.5576], ["O", 0.1106, 0.9215, 0.4611], ["O", 0.9587, 0.195, 0.2474], ["Si", 0.7655, 0.1954, 0.8221], ["Si", 0.7966, 0.9604, 0.4753], ["O", 0.0534, 0.3155, 0.729], ["O", 0.9489, 0.8162, 0.7315], ["O", 0.6358, 0.1944, 0.4055], ["O", 0.0355, 0.9332, 0.5466], ["O", 0.5633, 0.7685, 0.7699], ["O", 0.5526, 0.3859, 0.8591], ["O", 0.4898, 0.4873, 0.6201], ["Si", 0.5359, 0.5124, 0.6735], ["Ti", 0.6239, 0.0968, 0.4554], ["O", 0.0648, 0.0288, 0.2125], ["Si", 0.6003, 0.8427, 0.5616], ["Si", 0.974, 0.4775, 0.4264], ["Ti", 0.0044, 0.713, 0.7017], ["O", 0.7547, 0.83, 0.4436], ["Ti", 0.9495, 0.1787, 0.4014], ["O", 0.1279, 0.7707, 0.5272], ["O", 0.0159, 0.5399, 0.4783], ["O", 0.1177, 0.0088, 0.7874], ["O", 0.4185, 0.1793, 0.9176], ["O", 0.503, 0.622, 0.6951], ["O", 0.1707, 0.4397, 0.9098], ["O", 0.7551, 0.6077, 0.568], ["Si", 0.2749, 0.3382, 0.5043], ["Ti", 0.16, 0.0249, 0.41], ["O", 0.2086, 0.1775, 0.5153], ["O", 0.7001, 0.3553, 0.5903], ["Si", 0.1844, 0.3742, 0.7627], ["Si", 0.2192, 0.6446, 0.3633], ["O", 0.4478, 0.5366, 0.3095], ["Si", 0.7566, 0.5865, 0.5127], ["O", 0.4539, 0.3699, 0.7004], ["Si", 0.4013, 0.3177, 0.4114], ["Si", 0.2881, 0.7796, 0.6782], ["Ti", 0.7306, 0.9226, 0.782], ["O", 0.6322, 0.8941, 0.6159], ["O", 0.6702, 0.2704, 0.2451], ["O", 0.1872, 0.8209, 0.7025], ["O", 0.5957, 0.799, 0.3321], ["O", 0.953, 0.6977, 0.6416], ["O", 0.7106, 0.648, 0.3187], ["O", 0.4992, 0.7098, 0.4628], ["Ti", 0.0265, 0.3161, 0.5586], ["O", 0.2323, 0.2654, 0.7623], ["Si", 0.7342, 0.3216, 0.5389], ["Si", 0.9495, 0.602, 0.8049], ["O", 0.7952, 0.5305, 0.2619], ["Si", 0.9783, 0.8673, 0.7851], ["O", 0.7491, 0.4422, 0.5052], ["O", 0.3596, 0.3735, 0.4566], ["O", 0.8329, 0.2605, 0.7723], ["Si", 0.2982, 0.429, 0.3293], ["O", 0.3075, 0.1912, 0.8371], ["O", 0.7134, 0.9301, 0.5227], ["Si", 0.0314, 0.9453, 0.2607], ["O", 0.1217, 0.5604, 0.5597], ["O", 0.3101, 0.5256, 0.756], ["Si", 0.5261, 0.9543, 0.6106], ["O", 0.3945, 0.8921, 0.6434], ["O", 0.2326, 0.5189, 0.3459], ["O", 0.945, 0.1921, 0.341], ["O", 0.8943, 0.7126, 0.4924], ["Si", 0.0291, 0.1882, 0.2931], ["O", 0.7762, 0.0682, 0.4419], ["O", 0.889, 0.8013, 0.2565], ["Si", 0.5007, 0.2769, 0.7279], ["O", 0.0801, 0.5891, 0.3915], ["Ti", 0.0489, 0.4167, 0.8573], ["Si", 0.3997, 0.7664, 0.45], ["O", 0.2791, 0.6911, 0.4866], ["O", 0.5618, 0.3763, 0.4035], ["O", 0.6499, 0.234, 0.8329], ["O", 0.8231, 0.2096, 0.6796], ["Si", 0.1216, 0.8128, 0.3216], ["O", 0.3726, 0.7525, 0.7171], ["O", 0.3302, 0.3518, 0.3698], ["O", 0.1843, 0.6397, 0.6508], ["Si", 0.7746, 0.3865, 0.2807], ["Si", 0.4385, 0.6667, 0.7362], ["O", 0.9625, 0.6996, 0.3243], ["Si", 0.0536, 0.0768, 0.5314], ["O", 0.0983, 0.3889, 0.6157], ["O", 0.5821, 0.231, 0.6944], ["Si", 0.6513, 0.3748, 0.8211], ["O", 0.8387, 0.4421, 0.6585], ["Si", 0.6165, 0.6822, 0.4445], ["Si", 0.0402, 0.8332, 0.5072], ["O", 0.0051, 0.1492, 0.5686], ["Ti", 0.7128, 0.2633, 0.6516], ["H", 0.6004, 0.8358, 0.3017], ["H", 0.0312, 0.0929, 0.2145], ["H", 0.9306, 0.3235, 0.2662], ["H", 0.6941, 0.2037, 0.237], ["H", 0.4865, 0.1546, 0.9131], ["H", 0.365, 0.3641, 0.94], ["H", 0.2354, 0.4036, 0.906], ["H", 0.1834, 0.4782, 0.9413]]}, "definitions": "The barrier for holes is the channel's valence edge less the insulator's, and that for electrons is the insulator's conduction edge less the channel's. By our own rule, the glass's valence edge passes over one filled level for every 20 anions, which in oxides usually puts it 0.2 to 0.7 eV under the highest, and with nitrogen can put it further. Its conduction edge passes over up to as many empty levels that are spread over fewer than ten atoms.", "notes_on_the_results": {"caveats": ["The barriers rest on the dipoles of the film's faces, which the potential and the assumed amount of hydrogen set, and the standard errors leave that out. The potential feels no long-range field, and nothing keeps a film unpolarised. So a stack's barriers are for the film's middle, between faces whose own can differ by up to 1 eV in the stacks that count. An insulator that is grown on a sheet may meet it quite differently, and its screening of the sheet's gap isn't included."]}, "run_times": ["r²SCAN and HSE06 on the channel in our DFT code, 2 runs (3 to 12 atoms): 10 to 58 s each on 16 vCPUs (AMD EPYC).", "melt, quench and vibrations of the glass with PET-MAD, 6 runs (120 atoms): 1,881 to 2,859 s each on 4 vCPUs (AMD EPYC).", "r²SCAN relaxation of the glass in our DFT code, 6 runs (120 atoms): 203 to 392 s each on 16 vCPUs (AMD EPYC).", "levels of the glass in our DFT code, once with HSE06 and twice with dielectric-dependent PBE0, 6 runs (120 atoms): 291 to 526 s each on 16 vCPUs (AMD EPYC, Intel Xeon).", "melt and quench of the film with PET-MAD, 16 runs (147 atoms): 1,664 to 4,268 s each on 4 vCPUs (AMD EPYC).", "relaxation of the sheet on the film with PET-MAD and D3, 16 runs (183 atoms): 338 to 1,310 s each on 4 vCPUs (AMD EPYC).", "r²SCAN+rVV10 relaxation of the stack in our DFT code, 16 runs (183 atoms): 90 to 190 s each on 16 vCPUs (AMD EPYC, Intel Xeon)."]}